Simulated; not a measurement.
{"material": "amorphous Ca₂La₂O₅ on 4H-SiC", "family": "amorphous insulators on GaN and silicon carbide", "design": {"channel": "4H-SiC", "host": "Ca", "guest": "La", "share": 0.5, "nitrogen": 0}, "what": "one cell of amorphous Ca₂La₂O₅", "formula": "Ca22La22O55", "method": "Quenched from the melt with the learned potential PET-MAD, which also gave the vibrations, and relaxed with its cell in r²SCAN (our DFT code). The gap with vibrations is from one snapshot, so its difference from the gap at rest is noisy. A gap is at Γ. It passes over one filled level for every 20 anions, and up to as many empty ones that are spread over fewer than ten atoms. The optical permittivity is from r²SCAN in VASP.", "check_against_measurements": {"summary": "Barriers for holes were compared with 18 photoemission values from three groups, mostly of simple oxides on GaN. A change of insulator within one group's values was 0.63 eV off, against 1.03 eV for predicting no change, but among the metal oxides alone it was hardly better than predicting no change. Barriers for electrons failed the same check (1.6 eV off, no better than no change), and oxynitrides, the interface's own dipole and the other properties are unchecked.", "properties": {"barrier for holes": {"bar": "missed, with an error in a change of 0.63 eV, where 0.5 was allowed and predicting no change gives 1.03", "least_change_taken_as_resolved": "0.65 eV"}}, "failed": {"barrier for electrons": "an error in a change of 1.63 eV, against a bar of 0.50 and 1.60 for predicting no change"}}, "known_limit": "Against 12 measured cases on GaN and SiC, ten of this method's conduction edges were within about 0.8 eV, as often high as low. MgO's was about 3 eV too low, and that of an oxide of Al and Ti 1.5 eV too high. So a change in the barrier for electrons between insulators was no better than predicting none.", "caveats": ["By our own rule, a cell is partly crystallised if its cations' strongest Bragg peak is over half a perfect crystal's. Glassy ones have 0.15 to 0.4 of it, and some lie between.", "The hybrid's gaps of these glasses can miss those of real films by about 2 eV either way. Silica's is 9.9 eV against a measured 8.9 (Afanas'ev and Stesmans, 2000), and MgO's barriers on GaN are 2.3 eV for holes and 0.1 for electrons, against a measured 1.2 and 2.8 (Supardan and colleagues, 2019)."], "quench_ps": 13.8, "partly_crystallised": false, "density_g_cm3": 4.555, "optical_permittivity_zz": 3.697, "gap_ev": {"r2scan": 3.396, "hse06": 4.355, "dielectric_dependent_pbe0": 5.258, "dielectric_dependent_pbe0_with_vibrations": 5.172}, "cations": {"Ca": {"anions_around": 5.182, "median_bond_angstrom": 2.328}, "La": {"anions_around": 5.773, "median_bond_angstrom": 2.424}}, "largest_force_left_ev_angstrom": 0.044, "structure_from_learned_potential": {"lattice_angstrom": [[12.137, 0.0, 0.0], [0.0, 12.137, 0.0], [0.0, 0.0, 12.137]], "sites_fractional": [["O", 0.4201, 0.1455, 0.2439], ["La", 0.9246, 0.8017, 0.1389], ["O", 0.8748, 0.7395, 0.3125], ["O", 0.7143, 0.5825, 0.7631], ["Ca", 0.1334, 0.8675, 0.3427], ["La", 0.2335, 0.9918, 0.5692], ["O", 0.4558, 0.1228, 0.4855], ["Ca", 0.7147, 0.9303, 0.0312], ["O", 0.6707, 0.835, 0.8393], ["O", 0.8065, 0.1261, 0.9438], ["Ca", 0.7915, 0.3419, 0.3601], ["O", 0.7895, 0.1604, 0.328], ["La", 0.8319, 0.4884, 0.6335], ["O", 0.0438, 0.1672, 0.858], ["O", 0.9847, 0.5317, 0.5349], ["Ca", 0.2047, 0.0724, 0.1821], ["Ca", 0.0637, 0.3619, 0.5275], ["Ca", 0.7861, 0.9716, 0.3335], ["O", 0.3463, 0.0419, 0.7195], ["Ca", 0.4015, 0.9676, 0.341], ["O", 0.7332, 0.3654, 0.5316], ["O", 0.2112, 0.0479, 0.367], ["La", 0.7003, 0.7082, 0.3364], ["Ca", 0.3508, 0.2737, 0.1192], ["O", 0.4462, 0.6045, 0.3999], ["O", 0.5718, 0.0322, 0.9709], ["O", 0.9873, 0.3971, 0.0021], ["O", 0.5272, 0.8396, 0.6303], ["O", 0.9299, 0.3199, 0.6794], ["La", 0.6438, 0.4391, 0.1418], ["La", 0.7421, 0.6822, 0.941], ["O", 0.2462, 0.4042, 0.4858], ["Ca", 0.0001, 0.8003, 0.8323], ["O", 0.7575, 0.5268, 0.2879], ["O", 0.4974, 0.3942, 0.6309], ["O", 0.7401, 0.3045, 0.0714], ["La", 0.0857, 0.5575, 0.9897], ["O", 0.8573, 0.0615, 0.6532], ["O", 0.8387, 0.979, 0.1542], ["La", 0.017, 0.1437, 0.357], ["Ca", 0.579, 0.1635, 0.3333], ["Ca", 0.4489, 0.0293, 0.1048], ["Ca", 0.4131, 0.7339, 0.5341], ["O", 0.8971, 0.7548, 0.6734], ["O", 0.5029, 0.3418, 0.0275], ["O", 0.0766, 0.544, 0.1939], ["La", 0.2622, 0.5648, 0.3921], ["O", 0.6129, 0.0948, 0.7106], ["Ca", 0.3188, 0.4406, 0.6683], ["La", 0.2402, 0.1414, 0.8511], ["O", 0.5919, 0.3505, 0.3112], ["O", 0.727, 0.7615, 0.1163], ["O", 0.9789, 0.3513, 0.3571], ["La", 0.5749, 0.4648, 0.8013], ["O", 0.8759, 0.8985, 0.9328], ["O", 0.2769, 0.6255, 0.5988], ["O", 0.2548, 0.6555, 0.9971], ["La", 0.7048, 0.7495, 0.6491], ["Ca", 0.8329, 0.1641, 0.1461], ["O", 0.739, 0.8613, 0.4916], ["O", 0.6903, 0.6098, 0.5124], ["O", 0.6018, 0.5527, 0.9841], ["Ca", 0.9147, 0.9098, 0.5579], ["O", 0.0918, 0.9041, 0.1518], ["O", 0.1187, 0.6846, 0.4036], ["La", 0.2989, 0.223, 0.407], ["O", 0.3728, 0.8268, 0.884], ["Ca", 0.2902, 0.6839, 0.7994], ["La", 0.084, 0.6882, 0.6043], ["O", 0.9735, 0.9691, 0.3937], ["La", 0.9643, 0.5645, 0.3343], ["O", 0.1212, 0.1796, 0.5308], ["O", 0.3043, 0.1158, 0.0258], ["La", 0.4952, 0.9329, 0.8028], ["La", 0.8985, 0.297, 0.8859], ["O", 0.2461, 0.4144, 0.0527], ["Ca", 0.7484, 0.218, 0.6474], ["O", 0.215, 0.2583, 0.2522], ["La", 0.6247, 0.2117, 0.9397], ["O", 0.3129, 0.2759, 0.7521], ["O", 0.1097, 0.6502, 0.795], ["O", 0.0937, 0.8872, 0.6228], ["O", 0.3335, 0.9144, 0.1796], ["O", 0.7093, 0.3227, 0.8032], ["Ca", 0.0847, 0.3508, 0.1619], ["Ca", 0.0106, 0.1492, 0.6776], ["La", 0.3862, 0.5235, 0.0083], ["Ca", 0.593, 0.9818, 0.5308], ["O", 0.3074, 0.8594, 0.4609], ["Ca", 0.7733, 0.9976, 0.8024], ["La", 0.5694, 0.4627, 0.4669], ["O", 0.0204, 0.1608, 0.1589], ["O", 0.1245, 0.9325, 0.9054], ["O", 0.9364, 0.6809, 0.9854], ["La", 0.9956, 0.0316, 0.998], ["Ca", 0.4549, 0.195, 0.6601], ["O", 0.3931, 0.5316, 0.8219], ["La", 0.2444, 0.8431, 0.0273], ["O", 0.5921, 0.9728, 0.3377]]}, "structure_after_r2scan": {"lattice_angstrom": [[11.924, -0.117, 0.109], [-0.117, 12.37, 0.305], [0.109, 0.305, 11.916]], "sites_fractional": [["O", 0.4225, 0.1644, 0.2371], ["La", 0.9103, 0.805, 0.1511], ["O", 0.8497, 0.7283, 0.3217], ["O", 0.7217, 0.5746, 0.7679], ["Ca", 0.1321, 0.8744, 0.3357], ["La", 0.2311, 0.9942, 0.5697], ["O", 0.4293, 0.1197, 0.4886], ["Ca", 0.6978, 0.9125, 0.0285], ["O", 0.6586, 0.8256, 0.848], ["O", 0.8087, 0.109, 0.9364], ["Ca", 0.7807, 0.3348, 0.3543], ["O", 0.7795, 0.1483, 0.3401], ["La", 0.8174, 0.4735, 0.6329], ["O", 0.0437, 0.1756, 0.8719], ["O", 0.9863, 0.5391, 0.5335], ["Ca", 0.1914, 0.098, 0.1709], ["Ca", 0.0666, 0.3711, 0.5116], ["Ca", 0.7643, 0.9522, 0.354], ["O", 0.3499, 0.031, 0.7229], ["Ca", 0.3869, 0.9835, 0.3364], ["O", 0.7232, 0.3536, 0.5285], ["O", 0.2004, 0.0556, 0.3574], ["La", 0.6715, 0.6656, 0.2985], ["Ca", 0.3647, 0.3054, 0.1037], ["O", 0.4704, 0.6157, 0.3647], ["O", 0.5593, 0.0176, 0.9677], ["O", 0.0199, 0.4085, 0.9911], ["O", 0.4985, 0.8132, 0.6423], ["O", 0.9402, 0.3255, 0.6774], ["La", 0.6252, 0.4117, 0.1316], ["La", 0.7728, 0.6828, 0.9245], ["O", 0.2564, 0.4144, 0.4541], ["Ca", 0.0269, 0.8134, 0.8195], ["O", 0.7548, 0.5082, 0.2682], ["O", 0.4841, 0.3876, 0.6434], ["O", 0.7523, 0.2936, 0.0603], ["La", 0.1072, 0.5727, 0.9967], ["O", 0.8883, 0.0677, 0.6568], ["O", 0.8104, 0.965, 0.1632], ["La", 0.9936, 0.131, 0.3698], ["Ca", 0.5716, 0.1599, 0.3486], ["Ca", 0.4394, 0.0586, 0.0964], ["Ca", 0.4094, 0.7267, 0.4994], ["O", 0.8652, 0.7878, 0.7208], ["O", 0.5218, 0.3208, 0.9788], ["O", 0.0954, 0.5194, 0.204], ["La", 0.277, 0.5516, 0.2808], ["O", 0.6101, 0.0929, 0.714], ["Ca", 0.3058, 0.432, 0.643], ["La", 0.234, 0.1316, 0.8499], ["O", 0.5858, 0.3395, 0.3226], ["O", 0.7088, 0.7448, 0.1116], ["O", 0.9675, 0.3528, 0.3563], ["La", 0.5659, 0.4552, 0.8239], ["O", 0.8759, 0.8826, 0.9428], ["O", 0.2925, 0.6204, 0.6068], ["O", 0.2636, 0.6628, 0.1029], ["La", 0.6882, 0.7385, 0.6456], ["Ca", 0.8106, 0.1449, 0.1519], ["O", 0.729, 0.8959, 0.5407], ["O", 0.6816, 0.5953, 0.5142], ["O", 0.6233, 0.5505, 0.99], ["Ca", 0.9175, 0.9094, 0.5742], ["O", 0.0796, 0.9114, 0.1491], ["O", 0.1245, 0.6853, 0.3795], ["La", 0.2885, 0.2368, 0.3907], ["O", 0.3842, 0.7955, 0.9191], ["Ca", 0.3226, 0.6905, 0.7751], ["La", 0.1166, 0.6804, 0.5763], ["O", 0.9656, 0.9529, 0.3961], ["La", 0.9629, 0.5678, 0.3355], ["O", 0.1129, 0.1892, 0.5113], ["O", 0.3028, 0.1512, 0.0186], ["La", 0.4916, 0.9206, 0.8127], ["La", 0.9047, 0.3039, 0.8963], ["O", 0.4137, 0.4791, 0.1525], ["Ca", 0.7608, 0.2067, 0.643], ["O", 0.2133, 0.2805, 0.2218], ["La", 0.6374, 0.1887, 0.909], ["O", 0.2665, 0.2584, 0.7056], ["O", 0.1408, 0.6703, 0.8172], ["O", 0.0987, 0.8652, 0.6282], ["O", 0.3216, 0.9382, 0.1701], ["O", 0.7236, 0.3237, 0.7887], ["Ca", 0.0474, 0.344, 0.175], ["Ca", 0.0321, 0.1748, 0.6826], ["La", 0.4478, 0.6325, 0.0265], ["Ca", 0.5624, 0.9747, 0.5475], ["O", 0.2977, 0.8657, 0.462], ["Ca", 0.7882, 0.9644, 0.7869], ["La", 0.5561, 0.4543, 0.4682], ["O", 0.9998, 0.158, 0.1624], ["O", 0.1354, 0.9527, 0.9022], ["O", 0.9583, 0.6803, 0.0093], ["La", 0.9827, 0.0295, 0.9982], ["Ca", 0.4441, 0.1938, 0.6563], ["O", 0.4049, 0.554, 0.8636], ["La", 0.2326, 0.8437, 0.0411], ["O", 0.5737, 0.9723, 0.3574]]}, "run_times": ["r²SCAN and HSE06 on the channel's crystal in our DFT code (8 atoms): 8 s on 16 vCPUs (Intel Xeon).", "melt, quench and vibrations of the glass with PET-MAD, 6 runs (99 atoms): 1,906 to 2,664 s each on 4 vCPUs (AMD EPYC).", "r²SCAN relaxation of the glass in our DFT code, 6 runs (99 atoms): 201 to 595 s each on 16 vCPUs (AMD EPYC).", "levels of the glass in our DFT code, once with HSE06 and twice with dielectric-dependent PBE0, 6 runs (99 atoms): 333 to 953 s each on 16 vCPUs (AMD EPYC, Intel Xeon).", "melt and quench of the insulator on the channel with PET-MAD, 10 runs (270 atoms): 987 to 1,570 s each on 16 vCPUs (AMD EPYC, Intel Xeon).", "r²SCAN relaxation of the stack in our DFT code, 10 runs (366 atoms): 241 to 545 s each on 16 vCPUs (AMD EPYC, Intel Xeon)."]}